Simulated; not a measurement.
{"formula": "Cs7Cu6F19", "space_group": "P2_1/c", "property": "refractive index and optical absorption", "method": {"name": "r²SCAN by independent particles, moved to HSE06's gap, without excitons, local fields, phonons or spin–orbit coupling", "program": "dft", "known_error": "We have no test on magnets, and in our tests on 54 other crystals with direct gaps over 1.2 eV, it missed the refractive index measured below the gap by 3% on average."}, "notes": ["The onsets share the error of HSE06's gap. In our tests on 44 magnetic insulators of 3d metals, HSE06 missed the measured gap, mostly an edge of absorption, by 0.7 eV on average, and was usually too wide.", "Coordinates of k are in the reciprocal axes of the conventional cell.", "The remaining notes are on the crystal's structure and ground state.", "r²SCAN can choose the wrong magnetic order, or give one to a crystal that really has none."], "caution": "Some of these results are doubtful; see the notes after them.", "structure": {"cell": {"a": 11.447, "b": 6.272, "c": 15.919, "beta": 97.46}, "sites": [["Cs", "2a", 0, 0, 0], ["Cs", "4e", 0.0942, 0.0083, 0.7069], ["Cs", "4e", 0.341, -0.0033, 0.9354], ["Cs", "4e", 0.4457, 0.0066, 0.6527], ["Cu", "4e", 0.1711, 0.0026, 0.4869], ["Cu", "4e", 0.2276, 0.5012, 0.8223], ["Cu", "4e", 0.2694, 0.5031, 0.6542], ["F", "2c", 0, 0, 0.5], ["F", "4e", 0.1182, 0.4982, 0.6908], ["F", "4e", 0.1376, 0.1922, 0.3901], ["F", "4e", 0.1414, 0.7242, 0.8634], ["F", "4e", 0.208, 0.7099, 0.0686], ["F", "4e", 0.2248, 0.2224, 0.0752], ["F", "4e", 0.3127, 0.2238, 0.2821], ["F", "4e", 0.3135, 0.6947, 0.7538], ["F", "4e", 0.3306, 0.5041, 0.9576], ["F", "4e", 0.4232, 0.5092, 0.6267]], "relaxed_in": "r²SCAN", "starting_structure": "a measured one from the Crystallography Open Database"}, "values": {"refractive_index_at_long_wavelengths": 1.53, "electronic_permittivity": 2.34, "refractive_index_at_589_nm": 1.54, "refractive_index_at_589_nm_by_polarisation": {"at 48° from a": 1.53, "at 41° from c": 1.55, "along b": 1.55}, "birefringence_at_long_wavelengths": 0.012, "birefringence_at_589_nm": 0.015, "abbe_number": 50, "onset_of_direct_absorption_at_1_per_μm_eV": 4.7, "onset_above_band_gap_eV": 0.03, "onset_of_direct_absorption_at_10_per_μm_eV": 4.7, "direct_absorption_at_589_nm_per_μm": 0, "efficiency_of_an_ideal_solar_cell_0.5_μm_thick_by_direct_absorption_percent": 0.0}, "ground_state": {"method": "r²SCAN", "program": "dft", "energy_above_hull_meV_per_atom": 1, "magnetic_order": "antiferromagnetic"}, "notes_on_the_results": {"notes": ["Every transition is moved up by 3.19 eV, which makes the least direct gap 4.70 eV, as in HSE06. The band gap in HSE06 is 4.67 eV, and without phonons nothing is absorbed between the two.", "The transition across r²SCAN's least direct gap, at the zone-boundary point k = (0.5, 0, 0), is weak: its Kane energy 2|p|²/m is 0.06 eV, as a mean over polarisations. Several states lie at each end, and the Kane energy is summed over those at one end. No transition at that point up to 3.0 eV higher has a mean Kane energy of 1 eV. But absorption is strong just above that gap, so the transition across the least direct gap doesn't describe the edge.", "Some polarisation reaches 1 per μm at 4.70 eV, and at 5.22 eV all of them do, a spread of 0.52 eV. The first polarisation lies along b and the last at 18° from a, 90° apart.", "Up to 12 eV, the mean ε₂, smoothed by 0.1 eV, has peaks of 0.82 at 5.1 eV, 0.73 at 5.4 eV, 0.25 at 5.9 eV and 0.98 at 8.5 eV.", "The shift exceeds the gap that it corrects, so the strength of the absorption near the edge is uncertain. Where that absorption is strong, the index is uncertain too, even at long wavelengths. In a magnet one shift for all transitions is crude, and those within an ion's own shell, which colour many such crystals, are missing.", "The remaining notes are on the crystal's structure and ground state.", "Without a U, the gap in r²SCAN of a compound with moments on an open d shell can be several times too narrow."]}, "run_times": {"this_property": ["HSE06 single point with band energies (64 atoms, 4 k-points, bands at 1 k-point, spin-polarised): 88 s on 32 vCPUs (AMD EPYC).", "r²SCAN single point with independent-particle optics (64 atoms, 36 k-points, 18-point k-mesh for the optics, 534 bands, k·p interpolation between the k-points, spin-polarised): 8.5 min on 16 vCPUs (AMD EPYC).", "r²SCAN single point with independent-particle optics (64 atoms, 36 k-points, 1 k-point for the optics, 97 empty bands, spin-polarised): 11 min on 16 vCPUs (Intel Xeon).", "Together these used 5.9 vCPU-hours."]}}